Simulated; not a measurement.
{"formula": "PaNBr", "space_group": "R-3m", "property": "one free layer's structure and bands, and the energy to peel it off the crystal", "method": {"name": "r²SCAN+rVV10, with HSE06 for the gap that is marked so", "program": "dft", "known_error": "In our tests its exfoliation energies lay within the wide scatter of measurements for three crystals and 35% under the one measurement for a fourth, the gaps of 11 monolayers were on average a fifth narrower than tunnelling spectra give on a substrate (which itself narrows them), and the ionisation energies of three dichalcogenides were within 0.15 eV of the usual values on a substrate, so that with the narrow gaps their affinities came out 0.4 to 0.6 eV too large, while wide-gap BN's ionisation energy was 1.5 eV too small. Those tests were all without HSE06."}, "notes": ["The layer's other figures leave out spin–orbit coupling.", "The shortest contact between the crystal's layers is Br–Br.", "The layer was relaxed with about 14 Å of vacuum between its images, keeping its symmetry, and wasn't tested for distortions or unstable vibrations. Its cell is converged to about 0.3% by its stress, with any steps made between relaxations in fixed cells.", "The space group and the ground state are the bulk crystal's, as are the sizes of the errors in the later notes, though their warnings about the method hold for the layer too.", "The remaining notes are on the crystal's structure and ground state.", "Few compounds of Pa have been made, so a missing competing phase is likelier than usual.", "Where empty 5f levels set the gap, that in r²SCAN+rVV10 can be far narrower than a hybrid functional's, and we haven't tested it against measurement."], "caution": "Some of these results are doubtful; see the notes after them.", "values": {"exfoliation_energy_meV_per_Å2": 16.0, "exfoliation_energy_meV_per_atom": 35, "exfoliation_energy_from_a_better_stacking_meV_per_Å2": 16.3, "layer_band_gap_eV": 0.5, "layer_gap_is_direct": null, "layer_least_direct_gap_eV": 0.54, "layer_least_direct_gap_at": "a point 0.7 of the way from Γ to M", "layer_band_gap_hse06_eV": 0.87, "layer_band_gap_with_spin_orbit_eV": 0.4, "layer_ionisation_energy_eV": 4.32, "layer_electron_affinity_eV": 3.82, "layer_magnetic_order": "none", "layer_thickness_between_outermost_nuclei_Å": 6.84, "layer_strain_when_freed_percent": 0.0, "layer_spacing_in_the_crystal_Å": 9.98, "shortest_contact_between_layers_Å": 3.86}, "structure": {"free_layer": {"layer_group_in_its_standard_setting": "p-3m1", "cell": {"a": 3.902, "b": 3.902, "gamma": 120.0}, "columns": ["element", "x", "y", "height_Å"], "atoms": [["Pa", 0.3333, 0.6667, -1.359], ["Pa", 0.6667, 0.3333, 1.359], ["N", 0.6667, 0.3333, -0.85], ["N", 0.3333, 0.6667, 0.85], ["Br", 0.0, 0.0, -3.422], ["Br", 0.0, 0.0, 3.422]], "relaxed_in": "r²SCAN+rVV10"}, "bulk_crystal": {"cell": {"a": 3.902, "c": 29.926}, "sites": [["Pa", "6c", 0, 0, 0.2121], ["N", "6c", 0, 0, 0.1383], ["Br", "6c", 0, 0, 0.3857]], "relaxed_in": "r²SCAN+rVV10", "starting_structure": "a calculated one from the Alexandria database"}}, "ground_state": {"method": "r²SCAN+rVV10", "program": "dft", "energy_above_hull_meV_per_atom": 0, "magnetic_order": "none"}, "notes_on_the_results": {"notes": ["By an estimate from runs of rigid layers, the crystal would gain 0.3 meV/Å² by sliding its layers to another stacking.", "The layer's gap comes out indirect, with its valence top at a point 0.6 of the way from Γ to K and its conduction bottom at M, but by under 0.1 eV, too little for the method to settle.", "In HSE06, by the DFT code, at the same positions and without spin–orbit coupling, the layer's gap is 0.87 eV, direct or nearly so. The crystal's gap in HSE06 is 0.79 eV.", "In the DFT code's r²SCAN+rVV10, the layer's gap is 0.40 eV with spin–orbit coupling and 0.50 eV without. The gaps alone don't show whether it has inverted the bands."]}, "run_times": {"this_property": ["r²SCAN+rVV10 single point, 7 runs (6 atoms): from 9 s (64 k-points, cell with vacuum) to 23 s (256 k-points) on 4 vCPUs (AMD EPYC), summing to 87 s.", "r²SCAN+rVV10 relaxation in a fixed cell (6 atoms, 64 k-points, cell with vacuum, 4 steps): 15 s on 4 vCPUs (AMD EPYC).", "r²SCAN+rVV10 single point with band energies, 4 runs (6 atoms, 64 k-points, cell with vacuum): from 10 s (bands at 61 k-points) to 16 s (bands at 47 k-points) on 4 vCPUs (AMD EPYC), summing to 55 s.", "HSE06 single point with band energies, 2 runs (6 atoms, bands at 5 k-points): 73 s (121 k-points) and 1.9 min (98 k-points, cell with vacuum) on 16 vCPUs.", "HSE06 single point, 2 runs (6 atoms): 48 s (98 k-points, cell with vacuum) and 48 s (121 k-points) on 16 vCPUs.", "r²SCAN+rVV10+SOC single point with band energies, 2 runs (6 atoms, 98 k-points, cell with vacuum): 6 s (with a search for the band edges over many further k-points) and 9 s (bands at 11 k-points) on 16 vCPUs (AMD EPYC).", "Together these used 89 vCPU-minutes."]}}